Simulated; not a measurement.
{"formula": "AgScCr2O8", "space_group": "I-4m2", "property": "large polarons", "method": {"name": "r²SCAN, by Fröhlich's model and Feynman's solution of it, from the band masses, the Born charges and the vibrations at Γ", "program": "dft", "known_error": "In our tests on six simple semiconductors and halides, the electrons' coupling lay within 20% of the value that follows from measurements in five (listed by Devreese, arXiv:cond-mat/0004497) and was half of it in CuCl (whose measured phonon we took from memory), and holes, edges of d or f bands and compounds of Pb, Bi or Po weren't tested."}, "notes": ["Masses are in electron masses, at the polar phonons' energy from each band edge, and α is the Fröhlich coupling. The model leaves out short-range forces, which can trap a carrier whatever its α."], "caution": "Some of these results are doubtful; see the notes after them.", "structure": {"cell": {"a": 6.974, "c": 6.085}, "sites": [["Ag", "2a", 0, 0, 0], ["Sc", "2c", 0, 0.5, 0.25], ["Cr", "2b", 0, 0, 0.5], ["Cr", "2d", 0, 0.5, 0.75], ["O", "8i", 0.1965, 0, 0.6505], ["O", "8i", 0.3209, 0, 0.0729]], "relaxed_in": "r²SCAN", "starting_structure": "a calculated one from the Alexandria database"}, "values": {"electron_frohlich_coupling": 2.44, "electron_polaron_binding_meV": 122, "electron_polaron_mass_m_e": 2.3, "hole_frohlich_coupling": 3.2, "hole_polaron_binding_meV": 162, "hole_polaron_mass_m_e": 4.8, "mean_longitudinal_polar_phonon_meV": 48}, "ground_state": {"method": "r²SCAN", "program": "dft", "energy_above_hull_meV_per_atom": 35, "magnetic_order": "none"}, "notes_on_the_results": {"notes": ["ε∞ is 5.78 and ε₀ is 19.6, and 1/ε∞ − 1/ε₀, as a mean over directions, is 0.118. The longitudinal polar modes that screen most lie between 34 and 118 meV. One mean stands for them only roughly.", "Electrons, at Γ: the conductivity mass is 1.4, and α uses ⟨√m⟩² = 1.4. Summed over the polar modes, α is 2.44, and with a mean phonon of 48 meV the length √(ħ/2mω) is 7.5 Å. The polaron is bound by 122 meV, and its mass is 2.3.", "Holes, at Γ: the conductivity mass is 2.4, and α uses ⟨√m⟩² = 2.4. Summed over the polar modes, α is 3.20, and with a mean phonon of 48 meV the length √(ħ/2mω) is 5.7 Å. The polaron is bound by 162 meV, and its mass is 4.8. So heavy a carrier, with so short a length, may really be a small polaron, which this model doesn't describe.", "With so narrow a calculated gap, ε∞ and a light band's mass can be far off, and the polarons' values with them.", "The remaining notes are on the crystal's structure and ground state.", "At its size, the gap in r²SCAN is typically 20 to 40% too narrow, by our tests, and can be under half the real one."]}, "run_times": {"this_property": ["r²SCAN DFPT Γ-point phonons, permittivity and Born charges with their ground state (12 atoms, 192 k-points, further k-points of its own for the field's response): 53 s on 16 vCPUs (Intel Xeon).", "r²SCAN single point with band energies (12 atoms, 192 k-points, bands at 49 k-points): 29 s on 4 vCPUs (Intel Xeon).", "Together these used 16 vCPU-minutes."]}}